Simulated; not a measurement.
{"step": "PhEt* → cyclo[C(CHCH3)CHCHCHCHCH]* + H*", "abbreviations": {"PhEt": "ethylbenzene, C8H10"}, "face": "Ru(0001)", "about": "Part of a network of reactions for the thermal atomic layer deposition of Ru on itself. The slab was cut from the crystal at rev-vdW-DF2's lattice (a = 2.711, c = 4.276 Å), and is 6.4 Å thick, with its lowest 50% of atoms held. In rev-vdW-DF2's tests of this slab with Cl, CO and an adatom, a finer k-mesh than the energies' moved an energy of adsorption by up to 0.01 eV (0.5%), a wider cell (where the site was the same) by 0.01 eV (0.6%), and more held layers by 0.07 eV (3.3%), where the percentages are of those energies' mean size.", "method": "Plane-wave PAW DFT in our DFT code. rev-vdW-DF2 made the structures and vibrations, from starts that learned potentials proposed, and r²SCAN+rVV10, optB88-vdW and RPBE are single points on those structures. optB88-vdW is close kin to rev-vdW-DF2, so their agreement shows little, and RPBE has no dispersion, so it binds large fragments too weakly. A star marks what is adsorbed. Each fragment is alone in its cell on a clean face, where a film that grows is crowded and rough. Energies are electronic, with no zero-point energy unless they say so. The slab is Ru64, with its lowest 32 atoms held, in a cell of 1.02 nm² by 25 Å, with a dipole correction. Its k-mesh is 2×2 shifted for structures and 3×3 shifted for energies, which are extrapolated from a Gaussian smearing of 0.2 eV. Each energy had a search for lower electronic states. rev-vdW-DF2's also tested for a magnet, and the other methods have spin only where it found one. Wavenumbers are with the slab held still, so by the reduced mass the stretch of a bond to one of its atoms is too low, by up to about half where that atom is much the lighter. Reactants and products are each at their lowest found, and apart, from runs that aren't among those timed here. Free molecules and solids were relaxed in rev-vdW-DF2 too, in cells and meshes of their own, and each method has one cutoff for them and the slab. Atoms count as bonded within 1.22 times the sum of their covalent radii plus 0.1 Å, and hollows of different stacking aren't told apart.", "search": "The learned potential PET-MAD began 18 scans and 40 guesses with the bonds half made, and refined the lowest, which it also tried at 24 other places. Another learned potential climbed from 32 copies of the lowest tops. DFT tried 2 of the lowest paths, and a lower one may exist. Moves between sites and conformers are taken to be faster than the step. One calculator jumped between all these structures, which is the likely cause of any warning on its trajectory's energy.", "known_errors": ["Against 15 barriers of small molecules on Ru, Rh, Ir and NiAl, derived from measurements (three are those of functionals that match molecular beams, one of them RPBE), the mean absolute error was 0.41 eV (46% of the mean size) in rev-vdW-DF2, 0.50 (55%) in r²SCAN+rVV10, 0.35 (39%) in optB88-vdW and 0.16 (18%) in RPBE. On average rev-vdW-DF2 put the 7 from the gas 0.56 eV (77%) too low, the 5 splittings on the surface 0.29 eV (31%) too low and the 3 recombinations 0.28 eV (22%) too high. In rev-vdW-DF2, 29 differences between them of over 0.2 eV (0.87 on average) were 58% off, and 86% had the right sign. So rev-vdW-DF2 missed our pass mark (0.2 eV and 25%, with differences under 50% off and 85% right in sign). RPBE met it. Trends between faces are barely tested. No measured case had a halogen, a precursor or a large ligand, or was on Mo or a silicide.", "A random 162 steps were searched again on PET-MAD alone, about three times as hard and from another seed. In rev-vdW-DF2 its top was over 0.1 eV lower (about 14% of a typical barrier) in 24, and that much higher in 11. Only 10 of the lower ones were converged saddles that lead to the products, and those were at most 0.5 eV lower.", "As a test of the program alone, VASP made r²SCAN+rVV10 single points on the same structures for 1099 steps of smaller fragments without spin. Its barriers differed from our DFT code's by a mean 0.004 eV (0.6% of their mean size), and by at most 0.03."], "outcome": "The top is a saddle that was converged on DFT's forces, with a negative curvature along its mode. DFT relaxations from its two sides gave the structures before and after it. Those could stop at 0.05 eV/Å, so either may be a shelf and no true minimum.", "top_above_the_reactants_eV": {"rev-vdW-DF2": 0.17, "r²SCAN+rVV10": 0.13, "optB88-vdW": 0.24, "RPBE": 0.4, "range": "0.27 eV, 115% of their mean size (0.11 eV without RPBE)"}, "top_above_the_free_molecule_eV": {"rev-vdW-DF2": -2.45, "r²SCAN+rVV10": -2.91, "optB88-vdW": -2.14, "RPBE": -0.12, "range": "2.79 eV, 146% of their mean size (0.77 eV without RPBE)", "signs": "agree"}, "reaction_energy_eV": {"rev-vdW-DF2": -0.61, "r²SCAN+rVV10": -0.72, "optB88-vdW": -0.54, "RPBE": -0.3, "range": "0.42 eV, 77% of their mean size (0.18 eV without RPBE)", "signs": "agree"}, "rates": {"about": "By transition-state theory, at kT/h over the highest in free energy of the top and the two sides, with no tunnelling, diffusion or count of equivalent paths. Where two fragments meet, a constant is per site, and is to be multiplied by both coverages. The adsorbate's atoms vibrate harmonically on a rigid slab, with imaginary modes and those under 50 cm⁻¹ raised to that, which understates the entropy of what is loosely bound.", "°C": [200, 300, 400], "forward": {"rev-vdW-DF2_zero_point_change_to_the_top_eV": -0.12, "rev-vdW-DF2_prefactor_over_the_top_at_300_°C_per_s": "1.8e+12", "log10_rate_constant_per_s": {"rev-vdW-DF2": [11.7, 11.9, 12.0], "r²SCAN+rVV10": [12.1, 12.2, 12.3], "optB88-vdW": [11.0, 11.2, 11.4], "RPBE": [9.2, 9.8, 10.2], "range": [2.9, 2.4, 2.1], "range_without_RPBE": [1.1, 1.0, 0.9]}}, "backward": {"rev-vdW-DF2_zero_point_change_to_the_top_eV": 0.0, "rev-vdW-DF2_prefactor_over_the_top_at_300_°C_per_s": "1.6e+13", "log10_rate_constant_per_s": {"rev-vdW-DF2": [4.8, 6.3, 7.4], "r²SCAN+rVV10": [4.1, 5.8, 6.9], "optB88-vdW": [4.8, 6.3, 7.4], "RPBE": [5.7, 7.1, 8.0], "range": [1.6, 1.3, 1.1], "range_without_RPBE": [0.7, 0.5, 0.5]}}, "from_the_gas": {"about": "Of an ideal gas that is trapped at every collision, and then either leaves or takes this step, on 15 sites a nm².", "collisions_per_site_and_s_at_10_Pa": [7800.0, 7100.0, 6600.0], "log10_chance_per_collision": {"rev-vdW-DF2": [0.0, 0.0, 0.0], "r²SCAN+rVV10": [0.0, 0.0, 0.0], "optB88-vdW": [0.0, 0.0, 0.0], "RPBE": [-3.2, -3.6, -3.9], "range": [3.2, 3.6, 3.9], "range_without_RPBE": [0.0, 0.0, 0.0]}}}, "in_rev-vdW-DF2": {"apart": {"PhEt*": "C to 1 Ru (×5)", "cyclo[C(CHCH3)CHCHCHCHCH]*": "C to 1 Ru (×6)", "H*": "H to 3 Ru"}, "along_the_path": {"before": {"eV_against_the_top_on_the_structures_mesh": -0.09, "parting_C5–H6_Å": 1.16, "bonded": "H to 1 Ru; C to 1 Ru (×4)"}, "top": {"eV_against_the_top_on_the_structures_mesh": 0.0, "parting_C5–H6_Å": 1.43, "bonded": "C to 1 Ru (×7); H to 1 Ru"}, "after": {"eV_against_the_top_on_the_structures_mesh": -0.58, "parting_C5–H6_Å": 2.38, "bonded": "C to 1 Ru (×5); H to 3 Ru"}}, "at_the_top": {"bonds_to_the_slab_Å": {"C5–Ru(s)": [2.35], "H6–Ru(s)": [1.7], "C8–Ru(s)": [2.53], "C9–Ru(s)": [2.16], "C11–Ru(s)": [2.51], "C13–Ru(s)": [2.17], "C15–Ru(s)": [2.47], "C17–Ru(s)": [2.16]}, "own_bonds_Å": {"C1–C5": 1.52, "C5–C8": 1.47, "C8–C9": 1.46, "C9–C11": 1.44, "C11–C13": 1.44, "C13–C15": 1.44, "C8–C17": 1.46, "C15–C17": 1.44}, "bader_charge_e": -0.41, "bader_charges_e": {"C1": 0.03, "C5": -0.07, "C8": -0.07, "C9": -0.12, "C11": -0.11, "C13": -0.1, "C15": -0.11, "C17": -0.11}, "work_function_eV": {"clean": 5.3, "with_it": 4.0}, "d_band_centre_of_the_bonded_atoms_when_clean_eV": -1.46, "largest_move_of_a_slab_atom_Å": 0.12, "wavenumbers_cm-1": "744i 67 83 91 137 221 260 264 268 294 385 439 487 505 518 554 565 651 716 743 766 785 843 853 910 949 961 967 1019 1049 1099 1111 1120 1169 1242 1302 1339 1348 1360 1376 1398 1421 1426 1434 1769 2910 2967 2982 2989 2993 3003 3042 3063 3075", "structure_Å": "C1 0.00 0.00 3.27; H2 -0.11 -1.09 3.40; H3 0.05 0.48 4.26; H4 0.96 0.15 2.74; C5 -1.17 0.56 2.47; H6 -1.22 -0.49 1.50; H7 -2.14 0.26 2.90; C8 -1.17 2.00 2.16; C9 0.06 2.77 2.17; H10 0.97 2.31 2.58; C11 0.01 4.21 2.13; H12 0.92 4.75 2.41; C13 -1.24 4.93 2.17; H14 -1.26 5.93 2.61; C15 -2.45 4.15 2.13; H16 -3.39 4.66 2.42; C17 -2.44 2.72 2.17; H18 -3.31 2.20 2.58; Ru(s) -1.19 0.51 0.12; Ru(s) 0.21 2.86 0.02; Ru(s) -1.20 5.23 0.02; Ru(s) -2.60 2.86 0.03"}}, "notes": ["No barrier was sought between the gas and its adsorbed state."], "run_times": ["a search for a fragment's poses with the learned potential PET-MAD (82 atoms): 352 s on 16 vCPUs (AMD EPYC).", "a search for a step's saddles with the learned potential PET-MAD (82 atoms): 767 s on 16 vCPUs (AMD EPYC).", "rev-vdW-DF2 search for a saddle and its ends in our DFT code, with the learned potential PET-MAD choosing the steps (82 atoms): 475 s on 16 vCPUs (AMD EPYC).", "rev-vdW-DF2 relaxation of a slab in our DFT code (64 atoms): 29 s on 16 vCPUs (AMD EPYC).", "rev-vdW-DF2 single point on a slab in our DFT code, with a search for lower electronic states, 3 runs (64 to 82 atoms): 18 to 319 s each on 16 vCPUs (AMD EPYC).", "r²SCAN+rVV10 single point on a slab in our DFT code, with a search for lower electronic states, 2 runs (64 to 82 atoms): 115 to 178 s each on 16 vCPUs (AMD EPYC).", "optB88-vdW single point on a slab in our DFT code, with a search for lower electronic states, 2 runs (64 to 82 atoms): 35 to 47 s each on 16 vCPUs (AMD EPYC).", "RPBE single point on a slab in our DFT code, with a search for lower electronic states, 2 runs (64 to 82 atoms): 31 to 71 s each on 16 vCPUs (AMD EPYC).", "searches for saddles and their ends with a learned potential, and not DFT (82 atoms): 19 s on one shared H100.", "rev-vdW-DF2 force constants of an adsorbate by finite differences in our DFT code, 3 runs (82 atoms): 452 to 468 s each on 16 vCPUs (AMD EPYC)."]}